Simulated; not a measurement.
{"material": "amorphous Ta₆₆Nb₂₀Si₇Zr₇ oxide", "family": "amorphous high-κ oxides", "design": {"base": "Ta", "second": "Zr", "second_percent": 7, "third": "Nb", "third_percent": 20, "fourth": "Si", "fourth_percent": 7, "nitrogen": 0}, "nominal_atomic_percent": {"Nb": 5.83, "O": 70.85, "Si": 2.04, "Ta": 19.24, "Zr": 2.04}, "method": "One cell of this glass, which learned potentials quenched from the melt and DFT then relaxed. One cell's values scatter about the glass's. Springs kept the hot anions from pairing. So fast a quench leaves more disorder than a real glass has, and the composition may really crystallise or unmix. VASP then calculated the cells in r²SCAN+rVV10 at one k-point, without spin. A cell counts as relaxed if no force is over 0.15 eV/Å. A learned potential proposes how the ions follow a strain or a field, and directions in which it slides are pinned. That can leave one cell's modulus a fifth too high. The moduli are Voigt's averages, an upper bound. Neighbours are counted within 1.32 times the cation's usual distance to its three nearest anions, and their means are over the cations. The mean bond length averages each kind of bond's median. The formation energy is from the elements' crystals and molecules, whose runs had their own cutoff and k-meshes, with no correction. The electrons' responses are plain r²SCAN's. The spectrum is of independent electrons on a finer mesh, with the empty bands raised by HSE06's shift. Tauc's line is fitted where α is 30,000 to 200,000 per cm, and no gap is given where it ends well below the cells' lowest transitions. The index is at 633 nm, from ε∞ in a finite field, with that spectrum's dispersion.", "check_against_measurements": {"summary": "Against measurements on dense films and bulk glasses of oxides and oxynitrides, this method's mean error, and its root-mean-square error in a change, were: density 1% low and 5% (45 cases); Young's modulus 18% low and 21% (29 cases); index 1% high and 3% (34 cases); dielectric constant κ 3% low and 37% (76 cases); Tauc gap 13% low and 23% (31 cases, and 1 with no value). Over amorphous materials of all sorts, they were 1% high and 2% for 50 bond lengths, and 1% high and 13% for 53 coordination numbers. No formation energy or thermal conductivity was compared.", "properties": {"density": {"bar": "met", "least_change_taken_as_resolved": "12%"}, "Young's modulus": {"bar": "missed, with an error in a change of 21% (23% among films), against a bar of 11% and 64% for predicting no change", "least_change_taken_as_resolved": "26%"}, "refractive index": {"bar": "missed, with an error in a change of 4.1% among films, against a bar of 3.5% and 19% for predicting no change", "least_change_taken_as_resolved": "7%"}, "dielectric constant κ": {"bar": "missed, with an error in a change of 37% (45% among films), against a bar of 15% and 90% for predicting no change", "least_change_taken_as_resolved": "57%"}, "Tauc gap": {"bar": "missed, with an error in a change of 23%, against a bar of 9% and 39% for predicting no change", "least_change_taken_as_resolved": "26%"}, "mean bond length": {"bar": "missed, with an error in a change of 2.7% among films, against a bar of 2% and 22% for predicting no change", "least_change_taken_as_resolved": "4%"}, "mean coordination number": {"bar": "missed, with an error in a change of 13% (15% among films), against a bar of 10% and 69% for predicting no change", "least_change_taken_as_resolved": "17%"}}}, "atoms_in_the_cell": {"Nb": 6, "O": 73, "Si": 2, "Ta": 20, "Zr": 2}, "density_g_per_cm3": 6.068, "youngs_modulus_gpa": 79.602, "mean_coordination": 5.533, "mean_bond_length_angstrom": 1.951, "formation_energy_ev_per_atom": -3.015, "bulk_modulus_gpa": 56.276, "shear_modulus_gpa": 31.482, "failures": [], "structure_from_the_learned_potential": {"cubic_cell_side_angstrom": 11.581, "positions_angstrom": {"Nb": [[2.367, 7.58, 6.524], [5.821, 4.377, 9.58], [1.387, 2.954, 11.494], [11.349, 9.252, 8.564], [5.422, 9.474, 6.728], [2.329, 11.144, 10.431]], "O": [[4.011, 8.849, 2.534], [11.18, 7.458, 4.355], [8.64, 6.679, 9.202], [9.513, 11.404, 5.161], [3.854, 6.2, 2.66], [10.647, 1.821, 6.969], [11.211, 3.282, 2.272], [6.377, 7.146, 3.134], [6.525, 4.655, 7.822], [0.42, 5.103, 9.028], [7.419, 4.092, 10.586], [9.779, 5.389, 10.956], [8.914, 1.743, 9.875], [8.889, 0.178, 7.901], [10.634, 10.347, 10.141], [6.283, 3.701, 5.152], [9.505, 3.889, 8.771], [1.942, 4.652, 0.873], [4.141, 4.667, 8.095], [4.826, 8.588, 10.186], [8.758, 10.714, 0.169], [11.521, 5.918, 2.054], [7.75, 4.809, 2.887], [2.031, 10.858, 2.87], [2.824, 7.807, 4.762], [11.177, 3.166, 11.103], [1.786, 3.141, 7.31], [3.842, 8.408, 7.293], [8.682, 3.254, 6.297], [11.067, 7.584, 9.296], [2.372, 3.526, 10.026], [9.03, 7.089, 3.091], [6.577, 11.362, 9.445], [10.739, 0.524, 1.263], [6.494, 8.549, 8.029], [9.057, 8.491, 5.737], [3.467, 1.626, 4.213], [4.281, 1.858, 7.089], [1.464, 10.021, 9.186], [1.26, 8.038, 2.167], [5.051, 6.405, 5.549], [9.313, 9.371, 8.279], [6.972, 1.851, 7.766], [10.24, 4.854, 4.562], [3.752, 0.336, 9.54], [2.932, 7.373, 0.442], [8.935, 2.578, 0.973], [10.091, 8.079, 0.453], [2.733, 6.54, 9.263], [3.432, 10.497, 0.299], [5.284, 2.585, 9.638], [0.825, 8.418, 7.102], [1.362, 1.089, 10.718], [7.653, 6.562, 0.888], [2.004, 5.794, 6.802], [8.727, 2.346, 3.699], [7.11, 10.403, 6.249], [4.785, 11.046, 7.32], [5.201, 9.073, 4.927], [1.992, 2.049, 1.495], [3.676, 4.004, 5.537], [7.589, 8.646, 10.431], [5.969, 6.548, 9.746], [1.547, 0.76, 5.7], [1.201, 3.071, 4.466], [7.99, 5.805, 5.33], [4.512, 5.05, 10.895], [11.11, 10.582, 6.919], [11.261, 1.037, 3.815], [10.307, 6.167, 6.937], [1.72, 5.585, 3.723], [10.639, 9.587, 2.357], [0.97, 10.065, 0.347]], "Si": [[7.641, 6.364, 2.521], [6.275, 8.14, 9.563]], "Ta": [[8.816, 7.072, 11.09], [10.584, 10.354, 0.578], [2.936, 2.3, 5.927], [2.161, 4.605, 8.39], [0.258, 4.461, 3.672], [4.637, 7.563, 3.827], [11.248, 0.549, 5.816], [8.908, 10.268, 6.518], [8.821, 2.151, 7.852], [2.131, 6.182, 1.894], [5.193, 4.765, 6.354], [10.244, 5.714, 8.753], [10.885, 7.7, 2.53], [10.029, 1.872, 2.431], [8.053, 3.938, 4.654], [9.194, 3.351, 10.864], [5.368, 0.96, 8.557], [2.493, 9.576, 1.658], [3.981, 6.845, 10.53], [9.584, 6.775, 5.3]], "Zr": [[8.463, 10.709, 9.77], [1.797, 1.249, 3.284]]}}, "structure_relaxed_by_dft": {"cubic_cell_side_angstrom": 11.517, "positions_angstrom": {"Nb": [[2.329, 7.507, 6.526], [5.767, 4.364, 9.549], [1.371, 2.919, 11.427], [11.24, 9.176, 8.557], [5.366, 9.45, 6.684], [2.3, 11.071, 10.353]], "O": [[4.035, 8.784, 2.512], [11.146, 7.386, 4.382], [8.506, 6.575, 9.127], [9.511, 11.297, 5.123], [3.848, 6.144, 2.627], [10.615, 1.814, 6.932], [11.191, 3.237, 2.25], [6.351, 7.093, 3.091], [6.504, 4.591, 7.796], [0.416, 5.102, 8.991], [7.345, 4.07, 10.571], [9.713, 5.355, 10.906], [8.841, 1.689, 9.842], [8.855, 0.188, 7.853], [10.577, 10.311, 10.11], [6.239, 3.624, 5.088], [9.436, 3.839, 8.748], [1.906, 4.637, 0.826], [4.115, 4.65, 8.051], [4.808, 8.607, 10.08], [8.725, 10.701, 0.23], [11.459, 5.895, 2.052], [7.747, 4.782, 2.823], [2.057, 10.773, 2.856], [2.797, 7.749, 4.765], [11.094, 3.149, 11.034], [1.762, 3.092, 7.279], [3.804, 8.385, 7.261], [8.647, 3.255, 6.252], [10.81, 7.534, 9.438], [2.366, 3.475, 9.964], [8.993, 7.074, 3.109], [6.522, 11.275, 9.364], [10.765, 0.525, 1.261], [6.484, 8.516, 7.942], [8.974, 8.434, 5.734], [3.481, 1.617, 4.169], [4.321, 1.958, 7.03], [1.441, 9.898, 9.138], [1.274, 8.0, 2.189], [5.03, 6.356, 5.524], [9.226, 9.333, 8.26], [6.935, 1.832, 7.716], [10.142, 4.804, 4.521], [3.686, 0.36, 9.439], [2.895, 7.404, 0.42], [8.874, 2.53, 0.99], [10.101, 8.104, 0.53], [2.687, 6.562, 9.122], [3.445, 10.476, 0.27], [5.241, 2.569, 9.608], [0.727, 8.24, 7.154], [1.308, 1.06, 10.647], [7.705, 6.599, 0.849], [1.965, 5.711, 6.72], [8.674, 2.282, 3.693], [7.042, 10.414, 6.173], [4.71, 11.041, 7.226], [5.182, 9.02, 4.89], [2.044, 2.028, 1.463], [3.627, 4.026, 5.466], [7.578, 8.621, 10.368], [5.907, 6.54, 9.674], [1.59, 0.732, 5.684], [1.208, 3.05, 4.461], [7.896, 5.759, 5.296], [4.427, 5.083, 10.815], [11.084, 10.5, 6.949], [11.232, 1.031, 3.815], [10.24, 6.118, 6.9], [1.738, 5.541, 3.687], [10.633, 9.591, 2.442], [0.987, 9.981, 0.335]], "Si": [[7.633, 6.346, 2.469], [6.268, 8.123, 9.484]], "Ta": [[8.865, 7.101, 10.968], [10.546, 10.27, 0.609], [2.928, 2.309, 5.87], [2.141, 4.57, 8.343], [0.254, 4.439, 3.653], [4.618, 7.486, 3.818], [11.22, 0.517, 5.804], [8.822, 10.213, 6.489], [8.785, 2.154, 7.794], [2.118, 6.157, 1.861], [5.179, 4.695, 6.315], [10.157, 5.668, 8.707], [10.847, 7.701, 2.555], [9.99, 1.83, 2.424], [8.01, 3.894, 4.586], [9.123, 3.318, 10.827], [5.323, 0.973, 8.489], [2.536, 9.507, 1.616], [3.931, 6.876, 10.413], [9.498, 6.727, 5.263]], "Zr": [[8.425, 10.75, 9.759], [1.812, 1.215, 3.245]]}}, "run_times": ["melt and quench on the learned potential PET-MAD-S 1.6 (with VASP's single points, to correct its pressure), 6 runs (96 to 103 atoms): 6,066 to 8,705 s each on 4 vCPUs (AMD EPYC).", "r²SCAN+rVV10 relaxation in VASP, 6 runs (96 to 103 atoms): 349 to 2,021 s each on 16 vCPUs (AMD EPYC, Intel Xeon).", "r²SCAN response to a field in VASP, 4 runs (96 to 103 atoms): 1,485 to 3,890 s each on 16 vCPUs (AMD EPYC, Intel Xeon).", "r²SCAN response to a field in VASP (again, by damped steps, as the Born charges had missed their sum rule), 2 runs (103 atoms): 2,934 to 4,761 s each on 16 vCPUs (AMD EPYC).", "r²SCAN+rVV10 force constants in VASP, 4 runs (96 to 103 atoms): 326 to 1,117 s each on 16 vCPUs (AMD EPYC, Intel Xeon).", "r²SCAN+rVV10 elastic constants in VASP, 6 runs (96 to 103 atoms): 534 to 2,437 s each on 16 vCPUs (AMD EPYC, Intel Xeon).", "HSE06 levels in VASP, 4 runs (96 to 103 atoms): 254 to 426 s each on 16 vCPUs (AMD EPYC, Intel Xeon).", "r²SCAN optical spectrum in VASP, 4 runs (96 to 103 atoms): 497 to 1,104 s each on 16 vCPUs (AMD EPYC, Intel Xeon)."]}